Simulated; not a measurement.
{"formula": "Sb2F13", "space_group": "P-1", "property": "surface energy and work function", "of": {"face": "(0 1 2)", "terminations": ["F, with F at 0.10 Å and F at 0.20 Å beneath it as cut", "F, with F at 0.23 Å, F at 0.49 Å, F at 0.68 Å and F at 0.78 Å beneath it as cut"]}, "method": {"name": "r²SCAN+rVV10 on a slab", "program": "dft", "known_error": "In our r²SCAN tests on four faces of Fe and Ni, work functions were 0.25 to 1.0 eV too low, and Fe's mean surface energy matched measurement; other magnets' are untested."}, "notes": ["The slab was started in the crystal's magnetic order, and no other was tried at the face.", "The surface stress is rough: in our test on one face of a metal, it went from 0.8 to 1.9 N/m with the mesh and the thickness.", "Layers, chains or molecules can stay where the learned potential left them, with forces under the limit, so the outer atoms' moves are unsure.", "The cut breaks 3.4 Sb–F (1.88 to 2.04 Å) bonds per nm², for the two new faces together.", "The slab's two sides differ, so its energy and stress are their means, and any pair of numbers is in the order of the terminations.", "The slab is bare and stoichiometric. A learned potential (PET-OMat) chose its cut and starting positions, from which r²SCAN+rVV10 relaxed it, with its middle held. A reconstruction may have been missed, and no other thickness was tried.", "The values leave out spin–orbit coupling.", "The remaining notes are on the crystal's structure and ground state.", "The crystal's molecules are separate and have unpaired electrons, so the run could miss a gap that needs those to stay on their own molecules, or the molecules to distort or pair up.", "Without a U, r²SCAN+rVV10 can turn an insulating oxide or halide with moments into a metal.", "r²SCAN+rVV10 can give a metal moments that are too large, or that the real one lacks, and can choose the wrong order."], "caution": "Some of these results are doubtful; see the notes after them.", "values": {"mean_surface_energy_J_per_m2": 0.094, "work_function_eV": [10.18, 10.06], "mean_tensile_surface_stress_averaged_over_directions_N_per_m": -0.1, "outer_atoms_move_out_from_slab_middle_A": [{"F": 0.17}, {"F": -1.12}]}, "structure": {"cell": {"a": 4.911, "b": 6.611, "c": 7.251, "alpha": 69.18, "beta": 83.11, "gamma": 69.82}, "sites": [["Sb", "2i", 0.1529, 0.1239, 0.7233], ["F", "1a", 0, 0, 0], ["F", "2i", 0.1171, 0.8658, 0.6901], ["F", "2i", 0.2387, 0.7107, 0.3475], ["F", "2i", 0.1566, 0.3646, 0.8033], ["F", "2i", 0.298, 0.2365, 0.4723], ["F", "2i", 0.4172, 0.5189, 0.0797], ["F", "2i", 0.5193, 0.9443, 0.84]], "relaxed_in": "r²SCAN+rVV10", "starting_structure": "a calculated one from the Materials Project", "slab": {"atoms": 60, "thickness_A": 13.9, "surface_cell": {"a": 4.91, "b": 12.13, "gamma": 95.8}}}, "ground_state": {"method": "r²SCAN+rVV10", "program": "dft", "energy_above_hull_meV_per_atom": 50, "magnetic_order": "ferromagnetic", "kind_of_order_is_decided_in_this_method": false}, "notes_on_the_results": {"notes": ["The work function lies outside the usual range, so it may be wrong.", "Relaxing forms new F–F bonds of 1.40 Å.", "It moves F atoms by up to 2.3 Å, so the values are of a face that has rearranged, and may no longer end as it was cut.", "Another cut of this face gives 0.15 J/m², as the mean of its two sides.", "Another cut of this face gives 0.2 J/m².", "The remaining notes are on the crystal's structure and ground state.", "The crystal's relaxation moved far from the starting structure."]}, "run_times": {"this_property": ["The learned potential PET-OMat, first guess at the structure, which DFT may not use (15 atoms): 10 s on 4 vCPUs (AMD EPYC).", "The learned potential PET-OMat, screening and relaxations of candidate slabs, 4 runs: from 1.8 min (at most 96 atoms, 1 face) to 15 min (at most 96 atoms, 15 faces) on 16 vCPUs (AMD EPYC), summing to 27 min.", "r²SCAN+rVV10 relaxation in a fixed cell, 4 runs (spin-polarised, cell with vacuum): from 18 min (30 atoms, 48 k-points, 9 steps) to 4.8 h (60 atoms, 24 k-points, 26 steps) on 16 vCPUs, summing to 9.3 h.", "r²SCAN+rVV10 relaxation in a fixed cell (75 atoms, 20 k-points, spin-polarised, cell with vacuum, 16 steps): 5.1 h on 32 vCPUs (AMD EPYC).", "r²SCAN+rVV10 single point, 7 runs (spin-polarised): from 3.2 min (15 atoms, 1,045 k-points) to 74 min (60 atoms, 55 k-points, cell with vacuum) on 16 vCPUs, summing to 2.4 h.", "r²SCAN+rVV10 single point (75 atoms, 35 k-points, spin-polarised, cell with vacuum): 21 min on 32 vCPUs (AMD EPYC).", "r²SCAN+rVV10 relaxation in a fixed cell, with its SCF unconverged (75 atoms, 20 k-points, spin-polarised, cell with vacuum): 1.9 h on 16 vCPUs (AMD EPYC).", "Together these used 398 vCPU-hours.", "These runs were for 5 cuts of its faces together."]}}